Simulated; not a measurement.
{"formula": "CeHf3O8", "space_group": "P-1", "property": "point defect", "of": {"defect": "Y on Ce's site"}, "method": {"name": "HSE06 supercell at one k-point, with the atoms held where r²SCAN left them after a search in PBEsol, and corrected for its size", "program": "VASP 6.6.1, with our DFT code for the band gap and the permittivities, and pydefect 0.10.1 for the correction", "known_error": "Only two deep acceptors' levels were checked, which were 0.06 and 0.13 eV deeper than measured; it binds localised holes less deeply than our study in r²SCAN, by up to 2 eV in the widest gaps."}, "notes": ["Charges from +1 to −1 were calculated, in a supercell of 96 atoms whose images lie 10.9 Å apart. There, at one mean-value k-point, away from Γ, VASP relaxed ten defect structures with PBEsol, and then, with r²SCAN, the best at each charge that the defect held. A relaxation stops, often at its first step in the second functional, once it is predicted to gain under 4 meV more in the first or 8 meV in the second, and that gain is counted. One that runs out of steps may have up to 50 meV left. The size correction (after Kumagai and Oba) uses a static permittivity of 20 to 31 by axis.", "This Y has no valence electron left to give once the defect's charge is −1, so at +1 the further holes are on the host's atoms. Only the nearest neighbours are listed, so longer bonds may be left out.", "The remaining notes are on the crystal's structure and ground state.", "The gap in r²SCAN is typically 20 to 30% too narrow, by our tests."], "caution": "Some of these results are doubtful; see the notes after them.", "structure": {"cell": {"a": 5.239, "b": 5.429, "c": 10.404, "alpha": 89.47, "beta": 88.98, "gamma": 82.34}, "sites": [["Ce", "2i", 0.2369, 0.2131, 0.2633], ["Hf", "2i", 0.2225, 0.7101, 0.4822], ["Hf", "2i", 0.2289, 0.2222, 0.7698], ["Hf", "2i", 0.2333, 0.7095, 0.9865], ["O", "2i", 0.0119, 0.4838, 0.1216], ["O", "2i", 0.0455, 0.9601, 0.1212], ["O", "2i", 0.0505, 0.465, 0.6238], ["O", "2i", 0.065, 0.9808, 0.6203], ["O", "2i", 0.4281, 0.9067, 0.8629], ["O", "2i", 0.4434, 0.8539, 0.3464], ["O", "2i", 0.4483, 0.3687, 0.4094], ["O", "2i", 0.4683, 0.3985, 0.8906]], "relaxed_in": "r²SCAN", "starting_structure": "an ordered model of a disordered alloy, made by putting other elements into a structure from the Materials Project or the Crystallography Open Database and relaxing it with the learned potential PET-OMat"}, "values": {"host_band_gap_eV": 3.92, "stable_charges": [1, 0, -1], "transition_levels": [{"charges": "+1/0", "above_valence_band_eV": 0.44, "below_conduction_band_eV": 3.48}, {"charges": "0/-1", "above_valence_band_eV": 0.81, "below_conduction_band_eV": 3.11}]}, "ground_state": {"method": "r²SCAN", "program": "our DFT code", "energy_above_hull_meV_per_atom": 62, "magnetic_order": "none"}, "notes_on_the_results": {"notes": ["VASP then ran HSE06 on four of the defect's structures and on the perfect cell, with the atoms held. Those are the states that were stable in r²SCAN or might become so, and the hybrid hasn't tested any other charge. The valence-band top is the perfect cell's highest level, moved by r²SCAN's step from its k-point to the true top, and the gap of 3.9 eV is HSE06's by our DFT code. These values leave out spin–orbit coupling, which narrows the ground state's gap by 0.09 eV.", "As the Fermi level rises through the gap, the defect's charge goes from +1 to 0, then −1. (+1/0) lies 0.44 eV above the valence-band top and 3.48 eV below the conduction-band bottom. (0/−1) lies 0.81 eV above the valence-band top and 3.11 eV below the conduction-band bottom.", "Counting from the valence-band top, the study from r²SCAN's energies, in the same gap, has (+1/0) unsettled at 0.04 eV; (0/−1) at 0.94 eV. That study's energy at a charge of 0 isn't plain r²SCAN's, whose self-interaction tends to spread a carrier. The trapped hole's energy is taken from its orbital, as calculated in the same structure without that carrier.", "At a charge of −1, it has 7 O at 2.18 to 2.42 Å, where Ce had 7 O at 2.14 to 2.44 Å. At a charge of 0, with one unpaired electron and 68% of the atoms' spin on one O, it has 7 O at 2.22 to 2.41 Å, where Ce had 7 O at 2.14 to 2.44 Å. At a charge of +1, it has 6 O at 2.15 to 2.33 Å, where Ce had 7 O at 2.14 to 2.44 Å (of which 1 O is now 2.88 Å away), and lies 0.4 Å off the site, and one O atom has moved 1.2 Å off its site, and two O have formed a bond of 1.51 Å.", "At a charge of +1, HSE06 leaves a force of 0.9 eV/Å, net of any in the perfect cell, on an atom, so that state might gain up to some tenths of an eV by relaxing. With self-interaction taken out, the study in r²SCAN traps a hole 0.94 eV from the valence-band top, at a charge of 0. Methods can differ by half an eV or more on such a carrier, even on one structure.", "Much of the conduction-band bottom lies on Ce, whose 4f levels r²SCAN misplaces, so the defect's levels are less sure than usual.", "In the study in r²SCAN, the last hole at a charge of +1 is bound hardly more deeply, if at all, than one that traps itself in the perfect crystal, which gains 0.51 eV with its self-interaction avoided. So it may belong or pass to the host, and that charge may not be stable. HSE06 often makes so wide a gap too narrow, by a few tenths of an eV or, in the widest, by over 2 eV, so levels may lie further from one edge or both than is given, and one just inside the true gap may be missed."]}, "run_times": {"this_property": ["Our DFT code, r²SCAN single point (24 atoms, 40 k-points): 22 s on 4 vCPUs (AMD EPYC 9R45).", "Our DFT code, HSE06 single point with band energies (24 atoms, 50 k-points, bands at 3 k-points): 9.1 min on 16 vCPUs (AMD EPYC).", "Our DFT code, r²SCAN single point with band energies (24 atoms, 64 k-points, bands at 4 k-points): 18 s on 16 vCPUs (AMD EPYC).", "Our DFT code, r²SCAN DFPT Γ-point phonons, permittivity and Born charges with their ground state (24 atoms, 50 k-points, 72-point k-mesh for the field's response in a reduced basis): 28 min on 16 vCPUs (AMD EPYC).", "pydefect, finite-size charge corrections, 21 runs: 2 to 4 s each on 4 vCPUs, summing to 57 s.", "Its runs, timed or not, include those on the perfect crystal, and the semilocal search for the defect's structures."]}}